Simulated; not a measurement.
{"formula": "NiPd2Zn3", "space_group": "P4/mmm", "property": "surface energy and work function", "of": {"face": "(1 0 0)", "termination": "half a plane of Zn, with NiPd2 at 1.42 Å beneath it as cut"}, "method": {"name": "r²SCAN on a slab", "program": "dft", "known_error": "In our r²SCAN tests, work functions were 0.2 eV too low on average and up to 0.7 (37 faces of 16 crystals), and five elements' mean surface energies within 21% of measurement; compounds' are untested."}, "notes": ["The slab has no spin, so any moment that Ni would take up at the face is left out.", "The surface stress is rough: in our test on one face of a metal, it went from 0.8 to 1.9 N/m with the mesh and the thickness.", "The cut leaves half of one plane on each side, and a face that ends in a whole plane can have very different values.", "The slab is bare and stoichiometric. A learned potential (PET-OMat) chose its cut and starting positions, from which r²SCAN relaxed it. A reconstruction may have been missed, and no other thickness was tried."], "structure": {"cell": {"a": 2.847, "c": 9.735}, "sites": [["Ni", "1a", 0, 0, 0], ["Pd", "2g", 0, 0, 0.325], ["Zn", "1d", 0.5, 0.5, 0.5], ["Zn", "2h", 0.5, 0.5, 0.1504]], "relaxed_in": "r²SCAN", "starting_structure": "a calculated one from the Alexandria database", "slab": {"atoms": 48, "thickness_A": 11.4, "surface_cell": {"a": 2.85, "b": 19.47, "gamma": 90.0}}}, "values": {"surface_energy_J_per_m2": 1.74, "work_function_eV": 4.27, "tensile_surface_stress_averaged_over_directions_N_per_m": 2.2, "outer_atoms_move_out_from_slab_middle_A": {"Zn": -0.14}}, "ground_state": {"method": "r²SCAN", "program": "dft", "energy_above_hull_meV_per_atom": 16, "magnetic_order": "none"}, "notes_on_the_results": {"notes": ["The cut breaks 28.9 Pd–Zn (2.63 to 2.64 Å), 14.4 Ni–Zn (2.49 Å), 10.8 Zn–Zn (2.85 Å), 7.2 Pd–Pd (2.85 Å) and 3.6 Ni–Ni (2.85 Å) bonds per nm², for the two new faces together.", "Another cut of this face gives 1.83 J/m², as the mean of its two sides."]}, "run_times": {"this_property": ["The learned potential PET-OMat, first guess at the structure, which DFT may not use (6 atoms): 10 s on 4 vCPUs (Intel Xeon).", "The learned potential PET-OMat, screening and relaxations of candidate slabs, 3 runs (at most 96 atoms): from 33 s (1 face) to 3.6 min (14 faces) on 16 vCPUs (AMD EPYC), summing to 5.5 min.", "r²SCAN relaxation in a fixed cell, 5 runs (cell with vacuum): from 21 s (12 atoms, 169 k-points, 3 steps) to 65 s (48 atoms, 26 k-points, 3 steps) on 16 vCPUs (Intel Xeon), summing to 3.9 min.", "r²SCAN single point, 6 runs: from 24 s (12 atoms, 1,330 k-points) to 83 s (48 atoms, 57 k-points, cell with vacuum) on 16 vCPUs (Intel Xeon), summing to 5.4 min.", "r²SCAN single point, 4 runs: from 24 s (6 atoms, 2,527 k-points) to 74 s (6 atoms, 2,945 k-points) on 4 vCPUs (Intel Xeon), summing to 3.4 min.", "Together these used 4.2 vCPU-hours.", "These runs were for 5 cuts of its faces together."]}}